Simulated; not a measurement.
{"material": "amorphous La₀.₇B₀.₃O₁.₅ on Si", "family": "amorphous insulators on silicon, germanium and other cubic channels", "design": {"channel": "Si", "host": "La", "guest": "B", "share": 0.3, "nitrogen": 0}, "what": "one periodic stack of amorphous La₀.₇B₀.₃O₁.₅ and Si(001), with two interfaces", "formula": "La31B13O82Si88", "method": "A stack is periodic, with two abrupt interfaces on Si(001), and has no native oxide, interlayer, hydrogen or fixed charge. The insulator has just enough extra anions to take the electrons of the faces' cut bonds. The insulator was melted and quenched between the faces by the learned potential PET-MAD, with every mass set to 25 u, under restraints that keep the channel whole, its back bonds free of anions, the anions apart and the film unpolarised. Then r²SCAN relaxed it for up to about eight steps at one k-point, with the channel's inner planes held, and lined up the two sides by the potentials at their atoms. The insulator's edges are medians over 6 cells of the glass alone, which PET-MAD quenched and r²SCAN relaxed. They are from PBE0 with 1/ε∞ of exact exchange, in one snapshot of PET-MAD's zero-point and 300 K vibrations. The channel's edges are HSE06's at r²SCAN's lattice, with the valence edge raised as spin–orbit coupling raises r²SCAN's. The code is our DFT code, but for the channel's lattice and spin–orbit shift and the glass's ε∞, which are VASP's.", "check_against_measurements": {"summary": "This method failed its check, against internal photoemission from one group on 12 channels and photoemission from seven groups on silicon. Between channels, a change in the insulator's conduction edge over the channel's valence edge was 0.68 eV off (root mean square), where 0.5 was allowed and predicting no change gives 0.70. A change of insulator was 0.69 eV off for electrons, against 0.64, and 0.87 for holes, against 0.92. Without silica, both were about twice as far off as predicting no change. Against internal photoemission, the conduction edges of insulators other than silica lay 0.5 eV too low on silicon, on average, and 0.5 eV too high on germanium. Barriers for holes were 0.7 eV too high on average, and Al₂O₃'s and HfO₂'s on silicon 0.9 to 2.3 eV too high. Nine of the alloy channels weren't compared, SiGe among them. The channel's gap, which the barrier for electrons subtracts, is unchecked, as are the density, the permittivity and the bonds.", "properties": {}}, "caveats": ["The potential feels no long-range field, and it sets where the ions near the interface end up, and so the interface's dipole. Melting eight pairs again in r²SCAN moved their mean barriers by up to 0.7 eV, and the standard errors leave that out.", "A stack has a gap if r²SCAN gives it over 0.3 eV at its one k-point. The others are averaged in, and the mean is unsound if they are the majority.", "By our own rule, a cell is partly crystallised if its cations' strongest Bragg peak is over half a perfect crystal's. Glassy ones have 0.15 to 0.4 of it, and some lie between.", "The hybrid's gaps of these glasses can miss those of real films by about 2 eV either way. Silica's is 9.9 eV against a measured 8.9 (Afanas'ev and Stesmans, 2000)."], "against_photoemission": "This very pair wasn't compared. In the check's AlLaO₃ on Si, the insulator's conduction edge over the channel's valence edge is within 0.1 eV of one group's measured value, and the barrier for holes is 0.36 eV above what follows from that group's gap of the insulator. In the check's LaLuO₃ on Si, the insulator's conduction edge over the channel's valence edge is 0.12 eV below one group's measured value, and the barrier for holes is 0.21 eV above what follows from that group's gap of the insulator. In the check's LaScO₃ on Si, the insulator's conduction edge over the channel's valence edge is 0.18 eV below one group's measured value, and the barrier for holes is within 0.1 eV of what follows from that group's gap of the insulator. This design may miss by another amount.", "this_stack": {"electron_barrier_ev": 2.859, "hole_barrier_ev": 2.026, "r2scan_gap_at_one_k_point_ev": 0.142}, "mean_of_all_stacks": {"electron_barrier_ev": 2.411, "hole_barrier_ev": 2.474, "percent_with_a_gap": 70.0}, "partly_crystallised": false, "strongest_bragg_peak_of_the_cations": 0.175, "mean_atom_of_the_channel_faces": {"bonds_to_insulator_anions": 1.875, "bonds_to_insulator_cations": 0.0, "bonds_along_the_face": 0.125, "share_with_under_four_bonds": 0.0}, "largest_force_left_ev_angstrom": 0.178, "quench_ps": 14.1, "structure_from_learned_potential": {"lattice_angstrom": [[10.88, 0.0, 0.0], [0.0, 10.88, 0.0], [0.0, 0.0, 31.649]], "sites_fractional": [["Si", 0.9839, 0.9712, 0.4317], ["Si", 0.2857, 0.275, 0.4335], ["Si", 0.9592, 0.4563, 0.4291], ["Si", 0.2626, 0.77, 0.4284], ["Si", 0.4864, 0.9749, 0.4299], ["Si", 0.794, 0.2984, 0.4253], ["Si", 0.4914, 0.4874, 0.4266], ["Si", 0.7722, 0.7677, 0.4224], ["Si", 0.1286, 0.3717, 0.3905], ["Si", 0.3822, 0.128, 0.3888], ["Si", 0.1222, 0.8742, 0.3849], ["Si", 0.3735, 0.6261, 0.3867], ["Si", 0.6328, 0.3791, 0.3842], ["Si", 0.8815, 0.1263, 0.3897], ["Si", 0.6267, 0.8769, 0.3836], ["Si", 0.8815, 0.6178, 0.3853], ["Si", 0.0051, 0.2489, 0.3451], ["Si", 0.2516, 0.0046, 0.3449], ["Si", 0.0013, 0.7479, 0.3427], ["Si", 0.2467, 0.4994, 0.3449], ["Si", 0.5035, 0.2503, 0.3439], ["Si", 0.7535, 0.0071, 0.3441], ["Si", 0.4996, 0.7489, 0.3432], ["Si", 0.7513, 0.5046, 0.3416], ["Si", 0.125, 0.125, 0.3008], ["Si", 0.375, 0.375, 0.3008], ["Si", 0.125, 0.625, 0.3008], ["Si", 0.375, 0.875, 0.3008], ["Si", 0.625, 0.125, 0.3008], ["Si", 0.875, 0.375, 0.3008], ["Si", 0.625, 0.625, 0.3008], ["Si", 0.875, 0.875, 0.3008], ["Si", 0.0, 0.0, 0.2578], ["Si", 0.25, 0.25, 0.2578], ["Si", 0.0, 0.5, 0.2578], ["Si", 0.25, 0.75, 0.2578], ["Si", 0.5, 0.0, 0.2578], ["Si", 0.75, 0.25, 0.2578], ["Si", 0.5, 0.5, 0.2578], ["Si", 0.75, 0.75, 0.2578], ["Si", 0.125, 0.375, 0.2148], ["Si", 0.375, 0.125, 0.2148], ["Si", 0.125, 0.875, 0.2148], ["Si", 0.375, 0.625, 0.2148], ["Si", 0.625, 0.375, 0.2148], ["Si", 0.875, 0.125, 0.2148], ["Si", 0.625, 0.875, 0.2148], ["Si", 0.875, 0.625, 0.2148], ["Si", 0.0, 0.25, 0.1719], ["Si", 0.25, 0.0, 0.1719], ["Si", 0.0, 0.75, 0.1719], ["Si", 0.25, 0.5, 0.1719], ["Si", 0.5, 0.25, 0.1719], ["Si", 0.75, 0.0, 0.1719], ["Si", 0.5, 0.75, 0.1719], ["Si", 0.75, 0.5, 0.1719], ["Si", 0.125, 0.125, 0.1289], ["Si", 0.375, 0.375, 0.1289], ["Si", 0.125, 0.625, 0.1289], ["Si", 0.375, 0.875, 0.1289], ["Si", 0.625, 0.125, 0.1289], ["Si", 0.875, 0.375, 0.1289], ["Si", 0.625, 0.625, 0.1289], ["Si", 0.875, 0.875, 0.1289], ["Si", 0.9949, 0.0036, 0.0874], ["Si", 0.2519, 0.2506, 0.0857], ["Si", 0.0023, 0.4973, 0.0834], ["Si", 0.2505, 0.7483, 0.0847], ["Si", 0.502, 0.9989, 0.0838], ["Si", 0.7518, 0.247, 0.0841], ["Si", 0.4967, 0.5024, 0.0853], ["Si", 0.7513, 0.747, 0.0858], ["Si", 0.1294, 0.3688, 0.0393], ["Si", 0.377, 0.1291, 0.0415], ["Si", 0.1188, 0.879, 0.0466], ["Si", 0.3729, 0.6237, 0.0384], ["Si", 0.6227, 0.3751, 0.0438], ["Si", 0.8753, 0.1187, 0.0394], ["Si", 0.6283, 0.8681, 0.041], ["Si", 0.8715, 0.6209, 0.0408], ["Si", 0.0246, 0.2196, 0.9969], ["Si", 0.228, 0.0168, 0.0043], ["Si", 0.9843, 0.7698, 0.0026], ["Si", 0.2755, 0.4701, 0.9943], ["Si", 0.4898, 0.2704, 0.9978], ["Si", 0.7742, 0.9652, 0.9967], ["Si", 0.5248, 0.7268, 0.9963], ["Si", 0.7229, 0.5114, 0.9983], ["O", 0.9328, 0.3188, 0.6818], ["O", 0.8462, 0.7841, 0.6687], ["O", 0.9699, 0.6252, 0.822], ["O", 0.0751, 0.6775, 0.6104], ["O", 0.6257, 0.0818, 0.8759], ["B", 0.537, 0.5487, 0.642], ["O", 0.2209, 0.0678, 0.561], ["O", 0.4121, 0.5677, 0.6322], ["O", 0.8948, 0.7939, 0.541], ["O", 0.6939, 0.1492, 0.6895], ["O", 0.7166, 0.0046, 0.9511], ["B", 0.1792, 0.5355, 0.7497], ["O", 0.0528, 0.0032, 0.4743], ["O", 0.9671, 0.2765, 0.9544], ["B", 0.0256, 0.3745, 0.5835], ["O", 0.2407, 0.8129, 0.6349], ["La", 0.0784, 0.6289, 0.5267], ["La", 0.8228, 0.0973, 0.7976], ["La", 0.2518, 0.2882, 0.5486], ["O", 0.7917, 0.8556, 0.8172], ["B", 0.5379, 0.289, 0.5677], ["O", 0.5181, 0.8507, 0.703], ["O", 0.4085, 0.3723, 0.8451], ["O", 0.2964, 0.9401, 0.9683], ["O", 0.3568, 0.2252, 0.6241], ["O", 0.4066, 0.7236, 0.7761], ["O", 0.1472, 0.3301, 0.6959], ["O", 0.2494, 0.5137, 0.5355], ["La", 0.7694, 0.2134, 0.917], ["La", 0.4897, 0.163, 0.8269], ["O", 0.911, 0.6687, 0.8915], ["O", 0.9219, 0.9875, 0.7446], ["La", 0.3195, 0.9284, 0.5187], ["La", 0.69, 0.9049, 0.5271], ["O", 0.5554, 0.2226, 0.9545], ["O", 0.4591, 0.3679, 0.5484], ["La", 0.8597, 0.0113, 0.6739], ["O", 0.1264, 0.6909, 0.8712], ["O", 0.0522, 0.1348, 0.6894], ["B", 0.1627, 0.7671, 0.6041], ["O", 0.1757, 0.8084, 0.5623], ["O", 0.3903, 0.3844, 0.4407], ["O", 0.9628, 0.4032, 0.8751], ["La", 0.0389, 0.5123, 0.6646], ["La", 0.3076, 0.7769, 0.7113], ["O", 0.7711, 0.4467, 0.9553], ["O", 0.8793, 0.8628, 0.9814], ["O", 0.2767, 0.9328, 0.8883], ["O", 0.2906, 0.0036, 0.7032], ["La", 0.7252, 0.3512, 0.7099], ["La", 0.4894, 0.0064, 0.9291], ["La", 0.3593, 0.3784, 0.6798], ["B", 0.2519, 0.0568, 0.8853], ["B", 0.0324, 0.0332, 0.859], ["O", 0.4976, 0.1628, 0.5708], ["La", 0.6153, 0.7936, 0.7755], ["O", 0.0619, 0.7074, 0.965], ["O", 0.4807, 0.7847, 0.9517], ["O", 0.6186, 0.613, 0.9828], ["B", 0.0058, 0.663, 0.8616], ["O", 0.7853, 0.705, 0.7355], ["O", 0.5497, 0.5535, 0.4692], ["B", 0.4396, 0.139, 0.609], ["O", 0.4642, 0.2983, 0.737], ["O", 0.002, 0.985, 0.621], ["O", 0.6242, 0.5706, 0.7912], ["B", 0.0426, 0.2605, 0.6902], ["O", 0.53, 0.9955, 0.4777], ["O", 0.7671, 0.3096, 0.7799], ["O", 0.5436, 0.826, 0.8599], ["B", 0.5261, 0.7055, 0.8729], ["La", 0.9817, 0.5009, 0.9386], ["La", 0.2005, 0.0436, 0.6386], ["O", 0.8311, 0.5689, 0.6768], ["O", 0.5663, 0.4634, 0.6716], ["La", 0.5071, 0.4497, 0.9034], ["O", 0.4516, 0.031, 0.6293], ["La", 0.4398, 0.5827, 0.5536], ["O", 0.7005, 0.7155, 0.4642], ["O", 0.6961, 0.8653, 0.5977], ["O", 0.1695, 0.8416, 0.7599], ["La", 0.7851, 0.48, 0.8284], ["O", 0.3682, 0.8785, 0.4363], ["O", 0.3917, 0.3777, 0.9795], ["O", 0.8681, 0.8724, 0.4403], ["O", 0.0783, 0.5951, 0.734], ["O", 0.7412, 0.2812, 0.4719], ["O", 0.6148, 0.6208, 0.6186], ["La", 0.7648, 0.8392, 0.8855], ["O", 0.2863, 0.544, 0.7232], ["La", 0.1309, 0.3308, 0.8412], ["O", 0.4091, 0.6533, 0.8739], ["La", 0.5144, 0.8247, 0.6267], ["O", 0.6567, 0.6231, 0.5296], ["La", 0.5034, 0.0728, 0.7162], ["O", 0.9363, 0.4653, 0.5808], ["O", 0.6688, 0.3504, 0.8738], ["La", 0.1489, 0.0637, 0.7589], ["La", 0.2816, 0.827, 0.8241], ["O", 0.2476, 0.2193, 0.4778], ["O", 0.1297, 0.1169, 0.984], ["O", 0.1335, 0.1013, 0.8768], ["O", 0.1276, 0.3865, 0.6084], ["B", 0.6413, 0.6261, 0.4883], ["La", 0.0011, 0.9902, 0.5486], ["O", 0.1945, 0.4757, 0.7872], ["La", 0.9632, 0.7822, 0.7728], ["O", 0.6281, 0.6347, 0.8825], ["La", 0.8087, 0.2894, 0.5386], ["O", 0.4631, 0.8132, 0.5514], ["O", 0.648, 0.3196, 0.5824], ["O", 0.3376, 0.0384, 0.7985], ["O", 0.8089, 0.0737, 0.5366], ["O", 0.914, 0.0624, 0.8712], ["O", 0.0587, 0.9504, 0.828], ["O", 0.2149, 0.7402, 0.4753], ["O", 0.9802, 0.4984, 0.4771], ["O", 0.6153, 0.0348, 0.7764], ["B", 0.8171, 0.6854, 0.6943], ["O", 0.0374, 0.2106, 0.7978], ["La", 0.2547, 0.7423, 0.9332], ["La", 0.8221, 0.6859, 0.5993], ["La", 0.4297, 0.4992, 0.7863], ["O", 0.3477, 0.1368, 0.8889], ["O", 0.0197, 0.2707, 0.5576], ["O", 0.2231, 0.5161, 0.9488]]}, "structure_after_r2scan": {"lattice_angstrom": [[10.88, 0.0, 0.0], [0.0, 10.88, 0.0], [0.0, 0.0, 31.649]], "sites_fractional": [["Si", 0.9902, 0.967, 0.4329], ["Si", 0.2868, 0.2744, 0.434], ["Si", 0.9584, 0.4549, 0.4309], ["Si", 0.2654, 0.7671, 0.4289], ["Si", 0.4837, 0.9768, 0.4323], ["Si", 0.7949, 0.2991, 0.4267], ["Si", 0.4928, 0.4846, 0.4279], ["Si", 0.7764, 0.7649, 0.4259], ["Si", 0.1285, 0.3731, 0.391], ["Si", 0.3825, 0.1268, 0.3886], ["Si", 0.126, 0.872, 0.3843], ["Si", 0.3766, 0.6245, 0.3867], ["Si", 0.6334, 0.3769, 0.3843], ["Si", 0.8826, 0.1249, 0.3908], ["Si", 0.628, 0.876, 0.387], ["Si", 0.8829, 0.617, 0.3862], ["Si", 0.005, 0.2486, 0.3458], ["Si", 0.2523, 0.0044, 0.3449], ["Si", 0.001, 0.7474, 0.3435], ["Si", 0.2473, 0.4992, 0.3456], ["Si", 0.5033, 0.2501, 0.3444], ["Si", 0.7533, 0.0055, 0.3459], ["Si", 0.5018, 0.7507, 0.3443], ["Si", 0.7517, 0.5045, 0.3424], ["Si", 0.125, 0.125, 0.3008], ["Si", 0.375, 0.375, 0.3008], ["Si", 0.125, 0.625, 0.3008], ["Si", 0.375, 0.875, 0.3008], ["Si", 0.625, 0.125, 0.3008], ["Si", 0.875, 0.375, 0.3008], ["Si", 0.625, 0.625, 0.3008], ["Si", 0.875, 0.875, 0.3008], ["Si", 0.0, 0.0, 0.2578], ["Si", 0.25, 0.25, 0.2578], ["Si", 0.0, 0.5, 0.2578], ["Si", 0.25, 0.75, 0.2578], ["Si", 0.5, 0.0, 0.2578], ["Si", 0.75, 0.25, 0.2578], ["Si", 0.5, 0.5, 0.2578], ["Si", 0.75, 0.75, 0.2578], ["Si", 0.125, 0.375, 0.2148], ["Si", 0.375, 0.125, 0.2148], ["Si", 0.125, 0.875, 0.2148], ["Si", 0.375, 0.625, 0.2148], ["Si", 0.625, 0.375, 0.2148], ["Si", 0.875, 0.125, 0.2148], ["Si", 0.625, 0.875, 0.2148], ["Si", 0.875, 0.625, 0.2148], ["Si", 0.0, 0.25, 0.1719], ["Si", 0.25, 0.0, 0.1719], ["Si", 0.0, 0.75, 0.1719], ["Si", 0.25, 0.5, 0.1719], ["Si", 0.5, 0.25, 0.1719], ["Si", 0.75, 0.0, 0.1719], ["Si", 0.5, 0.75, 0.1719], ["Si", 0.75, 0.5, 0.1719], ["Si", 0.125, 0.125, 0.1289], ["Si", 0.375, 0.375, 0.1289], ["Si", 0.125, 0.625, 0.1289], ["Si", 0.375, 0.875, 0.1289], ["Si", 0.625, 0.125, 0.1289], ["Si", 0.875, 0.375, 0.1289], ["Si", 0.625, 0.625, 0.1289], ["Si", 0.875, 0.875, 0.1289], ["Si", 0.9937, 0.0047, 0.0876], ["Si", 0.2495, 0.2522, 0.0864], ["Si", 0.0006, 0.4988, 0.0846], ["Si", 0.2488, 0.7496, 0.0857], ["Si", 0.4997, 0.0006, 0.0849], ["Si", 0.7503, 0.2484, 0.085], ["Si", 0.497, 0.5009, 0.0864], ["Si", 0.7485, 0.7495, 0.0868], ["Si", 0.1242, 0.3699, 0.0409], ["Si", 0.3733, 0.129, 0.0431], ["Si", 0.1174, 0.8783, 0.0473], ["Si", 0.3699, 0.6214, 0.0418], ["Si", 0.6211, 0.3736, 0.0444], ["Si", 0.8716, 0.1215, 0.0407], ["Si", 0.6241, 0.8709, 0.0426], ["Si", 0.8673, 0.6211, 0.0435], ["Si", 0.0182, 0.2237, 0.998], ["Si", 0.223, 0.0198, 0.0053], ["Si", 0.9772, 0.7694, 0.0055], ["Si", 0.2708, 0.4717, 0.9974], ["Si", 0.4843, 0.2692, 0.9995], ["Si", 0.7692, 0.9696, 0.9985], ["Si", 0.5183, 0.7251, 0.0007], ["Si", 0.7209, 0.5136, 0.0003], ["O", 0.9238, 0.3292, 0.6802], ["O", 0.8506, 0.7898, 0.6751], ["O", 0.9557, 0.638, 0.82], ["O", 0.0631, 0.6917, 0.6097], ["O", 0.6134, 0.0793, 0.8769], ["B", 0.5335, 0.5606, 0.6398], ["O", 0.231, 0.0724, 0.5614], ["O", 0.4105, 0.5802, 0.6273], ["O", 0.8506, 0.8526, 0.5441], ["O", 0.6998, 0.1595, 0.7039], ["O", 0.712, 0.0103, 0.9534], ["B", 0.1512, 0.5433, 0.7444], ["O", 0.0643, 0.9951, 0.4749], ["O", 0.9607, 0.2819, 0.9561], ["B", 0.0471, 0.3719, 0.583], ["O", 0.2304, 0.8267, 0.6328], ["La", 0.0959, 0.617, 0.5287], ["La", 0.7908, 0.1247, 0.785], ["La", 0.2695, 0.2851, 0.5475], ["O", 0.7584, 0.8432, 0.8106], ["B", 0.5601, 0.2884, 0.5738], ["O", 0.495, 0.8525, 0.7045], ["O", 0.3641, 0.368, 0.8411], ["O", 0.2897, 0.9456, 0.9686], ["O", 0.3654, 0.2268, 0.6232], ["O", 0.3725, 0.7186, 0.7761], ["O", 0.1376, 0.3326, 0.6951], ["O", 0.2648, 0.5117, 0.5361], ["La", 0.7543, 0.2232, 0.9131], ["La", 0.4557, 0.1496, 0.8286], ["O", 0.8807, 0.6743, 0.889], ["O", 0.9008, 0.9922, 0.7418], ["La", 0.3107, 0.9238, 0.5186], ["La", 0.6729, 0.9714, 0.5401], ["O", 0.5443, 0.2178, 0.9564], ["O", 0.477, 0.3618, 0.554], ["La", 0.846, 0.0207, 0.6706], ["O", 0.0995, 0.6658, 0.8771], ["O", 0.0358, 0.1408, 0.6881], ["B", 0.1514, 0.7807, 0.6025], ["O", 0.1626, 0.8146, 0.5601], ["O", 0.3912, 0.3832, 0.443], ["O", 0.9271, 0.4003, 0.8738], ["La", 0.0306, 0.5169, 0.6606], ["La", 0.2832, 0.7855, 0.7112], ["O", 0.7718, 0.4526, 0.9576], ["O", 0.8762, 0.8678, 0.9863], ["O", 0.2369, 0.9204, 0.8881], ["O", 0.2731, 0.0098, 0.704], ["La", 0.7211, 0.3777, 0.7087], ["La", 0.4831, 0.9979, 0.9294], ["La", 0.341, 0.3926, 0.6717], ["B", 0.2253, 0.0461, 0.8838], ["B", 0.0076, 0.0326, 0.8565], ["O", 0.5267, 0.1587, 0.5776], ["La", 0.5822, 0.7845, 0.7717], ["O", 0.0484, 0.7029, 0.9675], ["O", 0.4643, 0.7801, 0.9576], ["O", 0.6172, 0.6171, 0.9877], ["B", 0.9804, 0.6635, 0.8614], ["O", 0.7507, 0.6839, 0.7313], ["O", 0.554, 0.5515, 0.4697], ["B", 0.4473, 0.1375, 0.6113], ["O", 0.4333, 0.3043, 0.7306], ["O", 0.9977, 0.9886, 0.6189], ["O", 0.5875, 0.5706, 0.7906], ["B", 0.0317, 0.2668, 0.6888], ["O", 0.5192, 0.0075, 0.4802], ["O", 0.753, 0.3389, 0.7786], ["O", 0.5337, 0.8286, 0.8723], ["B", 0.5033, 0.7064, 0.8781], ["La", 0.9737, 0.5058, 0.9346], ["La", 0.193, 0.0561, 0.6389], ["O", 0.8232, 0.5741, 0.67], ["O", 0.5533, 0.4835, 0.6727], ["La", 0.4612, 0.4456, 0.8994], ["O", 0.4468, 0.0312, 0.6327], ["La", 0.4632, 0.5809, 0.5505], ["O", 0.7165, 0.7008, 0.4674], ["O", 0.6861, 0.895, 0.6109], ["O", 0.1386, 0.8396, 0.7583], ["La", 0.7483, 0.5009, 0.8329], ["O", 0.3681, 0.8773, 0.438], ["O", 0.3856, 0.3778, 0.9836], ["O", 0.8763, 0.8683, 0.4412], ["O", 0.0454, 0.597, 0.7304], ["O", 0.7428, 0.2887, 0.4735], ["O", 0.6154, 0.629, 0.6161], ["La", 0.7596, 0.8718, 0.8782], ["O", 0.2531, 0.5529, 0.7159], ["La", 0.0952, 0.3433, 0.8339], ["O", 0.3802, 0.6671, 0.8793], ["La", 0.4961, 0.8227, 0.629], ["O", 0.6921, 0.5692, 0.527], ["La", 0.4883, 0.0858, 0.7147], ["O", 0.965, 0.4702, 0.5811], ["O", 0.6345, 0.3543, 0.8741], ["La", 0.1254, 0.0603, 0.7585], ["La", 0.2337, 0.8083, 0.8244], ["O", 0.2482, 0.2154, 0.4776], ["O", 0.1233, 0.1198, 0.9869], ["O", 0.1106, 0.0991, 0.8735], ["O", 0.1471, 0.3769, 0.6094], ["B", 0.663, 0.6037, 0.4882], ["La", 0.9959, 0.0229, 0.5473], ["O", 0.1716, 0.4882, 0.7824], ["La", 0.9278, 0.7833, 0.7661], ["O", 0.5917, 0.6165, 0.8815], ["La", 0.8174, 0.3403, 0.5387], ["O", 0.4601, 0.81, 0.5528], ["O", 0.6676, 0.3246, 0.5893], ["O", 0.302, 0.0268, 0.8028], ["O", 0.8105, 0.1213, 0.5426], ["O", 0.8889, 0.0672, 0.8678], ["O", 0.0285, 0.9375, 0.8294], ["O", 0.2166, 0.7316, 0.475], ["O", 0.9757, 0.49, 0.4802], ["O", 0.5796, 0.0459, 0.7778], ["B", 0.8038, 0.6819, 0.6923], ["O", 0.0103, 0.2104, 0.7939], ["La", 0.2412, 0.7459, 0.9349], ["La", 0.8206, 0.7277, 0.6004], ["La", 0.4021, 0.4865, 0.7792], ["O", 0.327, 0.1176, 0.8911], ["O", 0.0327, 0.2741, 0.5559], ["O", 0.2221, 0.5181, 0.9517]]}, "definitions": "The barrier for holes is the channel's valence edge less the insulator's, and that for electrons is the insulator's conduction edge less the channel's. By our own rule, the glass's valence edge passes over one filled level for every 20 anions, which in oxides usually puts it 0.2 to 0.7 eV under the highest, and with nitrogen can put it further. Its conduction edge passes over up to as many empty levels that are spread over fewer than ten atoms.", "run_times": ["r²SCAN and HSE06 on the channel's crystal in our DFT code (8 atoms): 26 s on 16 vCPUs (Intel Xeon).", "melt, quench and vibrations of the glass with PET-MAD, 6 runs (100 atoms): 1,218 to 2,133 s each on 4 vCPUs (AMD EPYC, Intel Xeon).", "r²SCAN relaxation of the glass in our DFT code, 6 runs (100 atoms): 133 to 934 s each on 16 vCPUs (AMD EPYC, Intel Xeon).", "levels of the glass in our DFT code, once with HSE06 and twice with dielectric-dependent PBE0, 6 runs (100 atoms): 219 to 405 s each on 16 vCPUs (AMD EPYC, Intel Xeon).", "melt and quench of the insulator on the channel with PET-MAD, 10 runs (214 atoms): 681 to 6,609 s each on 16 vCPUs (AMD EPYC, Intel Xeon).", "r²SCAN relaxation of the stack in our DFT code, 10 runs (214 atoms): 120 to 670 s each on 16 vCPUs (AMD EPYC, Intel Xeon)."]}